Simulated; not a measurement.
{"formula": "BiHg4S2Cl5", "space_group": "P2_1", "property": "band gap", "method": {"name": "HSE06, without phonons or spin–orbit coupling, but for the values that name the coupling", "program": "dft", "known_error": "In our tests on 56 compounds of Tl, Pb or Bi, HSE06 without spin–orbit coupling missed the measured gap by 0.5 eV on average, and was usually too wide."}, "notes": ["The change that spin–orbit coupling makes to the gap is from HSE06 made self-consistent with it.", "HSE06's band edges weren't searched for again with the coupling, so its gap with that may really be narrower.", "In our tests on 16 gaps under 4 eV, HSE06 with the coupling was 0.2 eV narrower than measured on average, and it can be 1 eV narrower in an ionic crystal.", "Coordinates of k are in the reciprocal axes of the conventional cell."], "caution": "The crystal's structure or ground state is in some doubt; see the notes after the results.", "structure": {"cell": {"a": 7.999, "b": 10.413, "c": 8.72, "beta": 112.01}, "sites": [["Bi", "2a", 0.0024, 0, 0.0097], ["Hg", "2a", -0.0009, 0.2462, 0.5245], ["Hg", "2a", 0.3118, 0.0002, 0.5176], ["Hg", "2a", 0.4259, 0.748, 0.8246], ["Hg", "2a", 0.4497, 0.2402, 0.8572], ["S", "2a", 0.3107, 0.7686, 0.518], ["S", "2a", 0.3044, 0.2293, 0.5517], ["Cl", "2a", 0.0225, 0.2504, 0.9244], ["Cl", "2a", 0.0913, 0.9557, 0.7512], ["Cl", "2a", 0.1068, 0.5256, 0.7269], ["Cl", "2a", 0.3416, 0.4968, 0.1911], ["Cl", "2a", 0.3646, -0.0004, 0.2046]], "relaxed_in": "r²SCAN+rVV10", "starting_structure": "a calculated one from the Materials Project"}, "values": {"band_gap_eV": 3.26, "gap_type": "indirect, but nearly direct", "valence_top_at": "Γ", "conduction_bottom_at": "zone-boundary point k = (0, 0, 0.5)", "least_direct_gap_eV": 3.28, "least_direct_gap_at": "Γ", "band_gap_with_spin_orbit_eV": 2.64, "gap_type_with_spin_orbit": "indirect", "least_direct_gap_with_spin_orbit_eV": 2.68}, "measured": ["Measured: band gap 2.52 eV (powder, diffuse reflectance)."], "ground_state": {"method": "r²SCAN+rVV10", "program": "dft", "energy_above_hull_meV_per_atom": 0, "band_gap_eV": 2.76, "band_gap_with_spin_orbit_eV": 2.24, "magnetic_order": "none"}, "notes_on_the_results": {"notes": ["The remaining notes are on the crystal's structure and ground state.", "The ground state's band edges weren't searched for again with spin–orbit coupling, so its gap with that may be too wide."]}, "run_times": {"this_property": ["HSE06 single point with band energies (24 atoms, 20 k-points, bands at 8 k-points): 70 s on 32 vCPUs (AMD EPYC).", "HSE06 single point with band energies (24 atoms, 6 k-points, bands at 2 k-points): 30 s on 16 vCPUs (AMD EPYC).", "HSE06+SOC single point with band energies (24 atoms, 6 k-points, bands at 2 k-points): 2.0 min on 32 vCPUs (AMD EPYC).", "Together these used 1.8 vCPU-hours."]}}